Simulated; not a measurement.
{"subject": "A step of wet etching: the Si–N bond of Si(OSiH₃)₃–NHSiH₃, attacked in water by water, with 3 further water molecules", "context": "The cluster is a free molecule that stands for one site of silicon oxynitride, with no lattice to hold it. The etchant is met in rinses and every aqueous bath. Clusters and etchants are crossed systematically, so this needn't be a workable etch, and one step's rate isn't a film's etch rate.", "cluster_smiles": "[SiH3]O[Si:1](O[SiH3])(O[SiH3])[NH:2][SiH3]", "etchant_smiles": "[OH2:3]", "numbered_atoms": "1 is the centre, 2 leaves it, and 3 or an atom like it attacks. Protons on N, O, S and halogens are free to move, so the names are of the starting forms.", "total_charge": 0, "method": {"search": "A learned potential (OrbMol-v2), with a correction for the solvent that we fitted to DFT, searched at random for the complexes, intermediates and saddles, with protons passing directly or by way of the other molecules. It kept only paths on which the named etchant breaks the named bond, though a water may bind the centre too, and which leave the cluster's other bonds whole. So an attack by another of the molecules, on another bond or on a capping group may be faster. Most of that search ran on a quicker network that we taught to copy the potential, which then refined the lowest. All structures are closed shells, so no path by way of radicals, or of the solid's own electrons and holes, was searched.", "structures_and_vibrations": "B3LYP-D4 in PySCF, in a C-PCM continuum of water with SMD's radii (but at least 2 Å for metals), then converged the lowest candidates, followed each saddle downhill to both its ends by relaxations in short steps, and gave the vibrations, by differences of its forces. Its basis is def2-SVP on H to F, and def2-TZVP on heavier atoms without the main groups' f functions, with diffuse functions on N, chalcogens and halogens. Every structure, vibration and energy here is from DFT or beyond. ", "energies": "Final energies are single points by PySCF, in the def2-TZVPD basis with density fitting, in SMD's continuum of water at 25 °C, with SMD18's radii for Br and I and at least 2 Å for each metal. Elements past Kr have def2's scalar-relativistic core potentials, and there is no other relativity, no spin–orbit coupling and no counterpoise correction. The second continuum is C-PCM, with 1.2 times the van der Waals radii (1.32 Å for H, and at least 2.4 Å for metals) and no surface tensions. The values in a vacuum are on the same structures. There most ions with two or more negative charges don't bind their last electrons, which only the basis holds in. CCSD(T) is a composite estimate of its basis limit in a vacuum, with ωB97M-V's solvation energy added: Hartree–Fock in quadruple zeta, MP2's correlation extrapolated from triple and quadruple zeta (both by PySCF), and Psi4's DLPNO-CCSD(T) less its local MP2 in triple zeta, with its normal cut-offs, but for a tight one on pairs and looser ones on triples. The bases are jun-cc-pV(n+d)Z for H, B to F and Al to Cl, cc-pwCVnZ for the d block, and aug-cc-pwCVnZ less its highest diffuse shell for the heavier p block, with core potentials from Cu on. The d block's outer cores and the heavier p block's d shells are correlated, and other cores are frozen. On 14 small reactions of ours, the local approximation was 0.014 eV (0.6% of their mean size) from canonical CCSD(T) on average, and at most 0.04 eV (3%), and bound every complex a little too weakly.", "charges_and_bond_orders": "Charges, Wiberg's bond orders (both in intrinsic atomic orbitals) and frontier levels are ωB97M-V's in SMD. Atoms are numbered by their lines in that point's own structure, and angles are in degrees.", "free_energies": "A free energy adds to each method's energy the zero-point and thermal terms of a rigid rotor and harmonic oscillator, with Grimme's free-rotor entropy for soft modes, at 1 mol/L. Each state is the lowest arrangement that was found for it, with no symmetry number or entropy of conformers, so values are for one bond. Changes of conformer and of hydrogen bonds, the moves of protons away from an intermediate's centre or within the reactants' and products' complexes, and a metal's uptake of water are all taken to be fast.", "barriers_and_rates": "The barrier is the largest rise in free energy along the path, from the separate reactants, their complex, or any intermediate that is reached before that rise's top. B3LYP-D4, with estimated thermal terms, judges which minima off the path are so reached. But where such a minimum seemed deep enough to raise the barrier, and its way in lay within about 30 kJ/mol of that top, ωB97M-V at 25 °C settles it for all methods. Every method's barrier is along the path that is lowest by ωB97M-V, which needn't be its own lowest. Rates are Eyring's, with no tunnelling or recrossing. The continuum is that of pure water at 25 °C at every temperature, which is a rough stand-in for a hot or concentrated bath, and its own entropy is counted in the energy. Bringing molecules together costs a gas's entropy here, so a barrier from the separate reactants probably grows too fast with temperature, by roughly 15 kJ/mol in 100 K, and these rates give no reliable activation energy."}, "known_errors": "These calculations missed their check against measurements, in every method. On 31 measured rates of molecules in water, ωB97M-V's barriers are 13 kJ/mol (17%) off on average, which is over a hundredfold in rate. It orders 49 of 53 clearly different pairs of molecules' rates rightly, but its differences are about as far off as the measured ones are large. Against 19 etch rates of Si, Ge and their compounds, each taken as one site's barrier, it's 27 kJ/mol (30%) off, and orders only 16 of 21 clear pairs rightly, so it doesn't predict selectivities. Its 22 activation energies are 30 kJ/mol (51%) too low on average. No molecule tested an oxidation, fluoride's attack on Si, or any bond of Si or Ge but Si–O, and nothing tested HfO₂, ZrO₂, a low-k film or any III–V compound but AlN. For Si–N bonds, ωB97M-V's barriers are 38 kJ/mol (40%) too low on average against six etch rates of silicon nitride, and they wrongly make it faster than silica in dilute HF. In our own tests, three new searches in place of the one, with an earlier and less thorough way of following them up, moved 102 barriers by 4 kJ/mol (6%) on average, 13 of them by over 10, and by at most 26. Converging and vibrating the structures again in a triple-zeta basis on every atom moved 21 smaller cases' barriers by 1.2 kJ/mol (1.4%) on average, and by at most 4. The forces leave out the grid's response. Adding it, on a finer grid, moved 34 structures' free energies by 0.3 kJ/mol on average (0.4% of a typical barrier), and by at most 3.", "separate_reactants": {"about": "The zero of every level is the cluster alone at 1 mol/L, and the etchant together with its waters at 13.8 mol/L, which is pure water's 55.3 shared among such clusters, each in the continuum.", "cluster": {"centre": "Si3", "centre's_charge": 1.9, "centre's_neighbours": [{"atoms": "Si3–N2", "group": "NH(Si), which leaves", "length_ang": 1.697, "bond_order": 0.79, "charge": -1.2, "hydrogen_bonds_accepted": 0}, {"atoms": "Si3–O4", "group": "O(Si)", "length_ang": 1.627, "bond_order": 0.72, "charge": -1.01, "hydrogen_bonds_accepted": 0, "angle_from_the_leaving_atom": 106}, {"atoms": "Si3–O6", "group": "O(Si)", "length_ang": 1.635, "bond_order": 0.71, "charge": -1.01, "hydrogen_bonds_accepted": 0, "angle_from_the_leaving_atom": 114}, {"atoms": "Si3–O8", "group": "O(Si)", "length_ang": 1.626, "bond_order": 0.73, "charge": -1.01, "hydrogen_bonds_accepted": 0, "angle_from_the_leaving_atom": 112}], "highest_filled_eV": -9.997, "lowest_empty_eV": 0.778}, "etchant_with_its_waters": {"molecules": "4 H₂O", "highest_filled_eV": -11.552}}, "mechanism": "associative: the centre takes a new group, and the bond breaks afterwards", "lowest_path_found": [{"point": "the reactants' complex", "molecules": "Si₅H₁₃NO₃ + 4 H₂O", "free_energy_at_25_C_kJ_per_mol": {"ωB97M-V": 26.2, "PBE0-D3(BJ)": 24.4, "r²SCAN-D4": 24.3, "LC-ωPBE-D3(BJ)": 27.2, "ωB97M-V in C-PCM": 29.8}, "energy_without_thermal_terms_by_ωB97M-V_kJ_per_mol": -27.6, "centre": "Si3", "centre's_charge": 1.88, "centre's_neighbours": [{"atoms": "Si3–N8", "group": "NH(Si), which leaves", "length_ang": 1.688, "bond_order": 0.82, "charge": -1.2, "hydrogen_bonds_accepted": 0}, {"atoms": "Si3–O2", "group": "O(Si)", "length_ang": 1.641, "bond_order": 0.7, "charge": -1.0, "hydrogen_bonds_accepted": 1, "angle_from_the_leaving_atom": 113}, {"atoms": "Si3–O4", "group": "O(Si)", "length_ang": 1.623, "bond_order": 0.73, "charge": -1.0, "hydrogen_bonds_accepted": 0, "angle_from_the_leaving_atom": 108}, {"atoms": "Si3–O6", "group": "O(Si)", "length_ang": 1.638, "bond_order": 0.71, "charge": -1.0, "hydrogen_bonds_accepted": 1, "angle_from_the_leaving_atom": 112}]}, {"point": "saddle 1", "what": "Between the two ends of its descents, Si3–O10 forms.", "unstable_mode_per_cm": "84i", "that_mode_mostly_changes": ["Si3–O10"], "free_energy_at_25_C_kJ_per_mol": {"ωB97M-V": 48.1, "PBE0-D3(BJ)": 52.7, "r²SCAN-D4": 48.6, "LC-ωPBE-D3(BJ)": 49.5, "ωB97M-V in C-PCM": 52.8}, "energy_without_thermal_terms_by_ωB97M-V_kJ_per_mol": -9.6, "centre": "Si3", "centre's_charge": 1.83, "centre's_neighbours": [{"atoms": "Si3–N8", "group": "NH(Si), which leaves", "length_ang": 1.724, "bond_order": 0.76, "charge": -1.16, "hydrogen_bonds_accepted": 1}, {"atoms": "Si3–O2", "group": "O(Si)", "length_ang": 1.69, "bond_order": 0.61, "charge": -1.02, "hydrogen_bonds_accepted": 0, "angle_from_the_leaving_atom": 96}, {"atoms": "Si3–O4", "group": "O(Si)", "length_ang": 1.641, "bond_order": 0.7, "charge": -1.0, "hydrogen_bonds_accepted": 0, "angle_from_the_leaving_atom": 119}, {"atoms": "Si3–O6", "group": "O(Si)", "length_ang": 1.646, "bond_order": 0.7, "charge": -1.01, "hydrogen_bonds_accepted": 0, "angle_from_the_leaving_atom": 120}, {"atoms": "Si3–O10", "group": "OH₂", "length_ang": 2.246, "bond_order": 0.23, "charge": -0.74, "hydrogen_bonds_accepted": 0, "angle_from_the_leaving_atom": 84}]}, {"point": "intermediate 1", "what": "an adduct", "molecules": "Si₅H₁₅NO₄ + 3 H₂O", "free_energy_at_25_C_kJ_per_mol": {"ωB97M-V": 45.1, "PBE0-D3(BJ)": 48.0, "r²SCAN-D4": 43.8, "LC-ωPBE-D3(BJ)": 44.6, "ωB97M-V in C-PCM": 50.5}, "energy_without_thermal_terms_by_ωB97M-V_kJ_per_mol": -12.7, "centre": "Si3", "centre's_charge": 1.82, "centre's_neighbours": [{"atoms": "Si3–N8", "group": "NH(Si), which leaves", "length_ang": 1.735, "bond_order": 0.75, "charge": -1.16, "hydrogen_bonds_accepted": 1}, {"atoms": "Si3–O2", "group": "O(Si)", "length_ang": 1.721, "bond_order": 0.57, "charge": -1.02, "hydrogen_bonds_accepted": 0, "angle_from_the_leaving_atom": 93}, {"atoms": "Si3–O4", "group": "O(Si)", "length_ang": 1.656, "bond_order": 0.68, "charge": -1.01, "hydrogen_bonds_accepted": 0, "angle_from_the_leaving_atom": 120}, {"atoms": "Si3–O6", "group": "O(Si)", "length_ang": 1.659, "bond_order": 0.69, "charge": -1.01, "hydrogen_bonds_accepted": 0, "angle_from_the_leaving_atom": 121}, {"atoms": "Si3–O10", "group": "OH₂", "length_ang": 2.015, "bond_order": 0.34, "charge": -0.71, "hydrogen_bonds_accepted": 0, "angle_from_the_leaving_atom": 88}], "imaginary_modes_counted_as_real_per_cm": ["20i"]}, {"point": "saddle 2", "what": "Between the two ends of its descents, H27 moves from O10 to O12.", "unstable_mode_per_cm": "353i", "that_mode_mostly_changes": ["O12–H27", "O10–H27"], "free_energy_at_25_C_kJ_per_mol": {"ωB97M-V": 81.1, "PBE0-D3(BJ)": 77.5, "r²SCAN-D4": 70.0, "LC-ωPBE-D3(BJ)": 77.2, "ωB97M-V in C-PCM": 88.0}, "energy_without_thermal_terms_by_ωB97M-V_kJ_per_mol": 20.2, "centre": "Si3", "centre's_charge": 1.82, "centre's_neighbours": [{"atoms": "Si3–N8", "group": "NH(Si), which leaves", "length_ang": 1.723, "bond_order": 0.78, "charge": -1.17, "hydrogen_bonds_accepted": 0}, {"atoms": "Si3–O2", "group": "O(Si)", "length_ang": 1.773, "bond_order": 0.53, "charge": -1.01, "hydrogen_bonds_accepted": 1, "angle_from_the_leaving_atom": 93}, {"atoms": "Si3–O4", "group": "O(Si)", "length_ang": 1.744, "bond_order": 0.55, "charge": -1.02, "hydrogen_bonds_accepted": 0, "angle_from_the_leaving_atom": 90}, {"atoms": "Si3–O6", "group": "O(Si)", "length_ang": 1.677, "bond_order": 0.66, "charge": -1.0, "hydrogen_bonds_accepted": 0, "angle_from_the_leaving_atom": 124}, {"atoms": "Si3–O10", "group": "OH₂", "length_ang": 1.78, "bond_order": 0.52, "charge": -0.73, "hydrogen_bonds_accepted": 0, "angle_from_the_leaving_atom": 120}], "other_changing_bonds": [{"atoms": "O10–H27", "length_ang": 1.155, "bond_order": 0.47}, {"atoms": "O12–H27", "length_ang": 1.269, "bond_order": 0.37}]}, {"point": "intermediate 2", "what": "an adduct", "molecules": "Si₅H₁₄NO₄⁻ + H₃O⁺ + 2 H₂O", "free_energy_at_25_C_kJ_per_mol": {"ωB97M-V": 80.8, "PBE0-D3(BJ)": 74.3, "r²SCAN-D4": 67.2, "LC-ωPBE-D3(BJ)": 77.6, "ωB97M-V in C-PCM": 91.2}, "energy_without_thermal_terms_by_ωB97M-V_kJ_per_mol": 4.7, "centre": "Si3", "centre's_charge": 1.81, "centre's_neighbours": [{"atoms": "Si3–N8", "group": "NH(Si), which leaves", "length_ang": 1.775, "bond_order": 0.67, "charge": -1.14, "hydrogen_bonds_accepted": 1}, {"atoms": "Si3–O2", "group": "O(Si)", "length_ang": 1.798, "bond_order": 0.51, "charge": -1.01, "hydrogen_bonds_accepted": 1, "angle_from_the_leaving_atom": 90}, {"atoms": "Si3–O4", "group": "O(Si)", "length_ang": 1.757, "bond_order": 0.53, "charge": -1.01, "hydrogen_bonds_accepted": 0, "angle_from_the_leaving_atom": 89}, {"atoms": "Si3–O6", "group": "O(Si)", "length_ang": 1.679, "bond_order": 0.66, "charge": -1.0, "hydrogen_bonds_accepted": 0, "angle_from_the_leaving_atom": 120}, {"atoms": "Si3–O10", "group": "OH", "length_ang": 1.701, "bond_order": 0.67, "charge": -0.86, "hydrogen_bonds_accepted": 1, "angle_from_the_leaving_atom": 120}]}, {"point": "saddle 3", "what": "Between the two ends of its descents, H34 moves from O13 to N8.", "unstable_mode_per_cm": "736i", "that_mode_mostly_changes": ["N8–H34", "O13–H34"], "free_energy_at_25_C_kJ_per_mol": {"ωB97M-V": 78.7, "PBE0-D3(BJ)": 70.6, "r²SCAN-D4": 63.1, "LC-ωPBE-D3(BJ)": 73.9, "ωB97M-V in C-PCM": 85.0}, "energy_without_thermal_terms_by_ωB97M-V_kJ_per_mol": 11.1, "note": "By ωB97M-V, with the thermal terms, it lies under a neighbouring minimum, and so is no barrier from that side.", "centre": "Si3", "centre's_charge": 1.82, "centre's_neighbours": [{"atoms": "Si3–N8", "group": "NH(Si), which leaves", "length_ang": 1.804, "bond_order": 0.61, "charge": -1.08, "hydrogen_bonds_accepted": 1}, {"atoms": "Si3–O2", "group": "O(Si)", "length_ang": 1.788, "bond_order": 0.52, "charge": -1.01, "hydrogen_bonds_accepted": 1, "angle_from_the_leaving_atom": 90}, {"atoms": "Si3–O4", "group": "O(Si)", "length_ang": 1.749, "bond_order": 0.54, "charge": -1.02, "hydrogen_bonds_accepted": 0, "angle_from_the_leaving_atom": 88}, {"atoms": "Si3–O6", "group": "O(Si)", "length_ang": 1.675, "bond_order": 0.67, "charge": -1.0, "hydrogen_bonds_accepted": 0, "angle_from_the_leaving_atom": 119}, {"atoms": "Si3–O10", "group": "OH", "length_ang": 1.695, "bond_order": 0.68, "charge": -0.87, "hydrogen_bonds_accepted": 1, "angle_from_the_leaving_atom": 119}], "other_changing_bonds": [{"atoms": "N8–H34", "length_ang": 1.384, "bond_order": 0.35}, {"atoms": "O13–H34", "length_ang": 1.159, "bond_order": 0.49}]}, {"point": "intermediate 3", "what": "an adduct", "molecules": "Si₅H₁₅NO₄ + 3 H₂O", "free_energy_at_25_C_kJ_per_mol": {"ωB97M-V": 23.7, "PBE0-D3(BJ)": 27.5, "r²SCAN-D4": 21.9, "LC-ωPBE-D3(BJ)": 23.4, "ωB97M-V in C-PCM": 31.0}, "energy_without_thermal_terms_by_ωB97M-V_kJ_per_mol": -44.6, "centre": "Si3", "centre's_charge": 1.84, "centre's_neighbours": [{"atoms": "Si3–N8", "group": "NH₂(Si), which leaves", "length_ang": 2.059, "bond_order": 0.38, "charge": -0.92, "hydrogen_bonds_accepted": 0}, {"atoms": "Si3–O2", "group": "O(Si)", "length_ang": 1.721, "bond_order": 0.57, "charge": -1.02, "hydrogen_bonds_accepted": 0, "angle_from_the_leaving_atom": 175}, {"atoms": "Si3–O4", "group": "O(Si)", "length_ang": 1.681, "bond_order": 0.64, "charge": -1.0, "hydrogen_bonds_accepted": 1, "angle_from_the_leaving_atom": 86}, {"atoms": "Si3–O6", "group": "O(Si)", "length_ang": 1.669, "bond_order": 0.66, "charge": -1.01, "hydrogen_bonds_accepted": 0, "angle_from_the_leaving_atom": 83}, {"atoms": "Si3–O10", "group": "OH", "length_ang": 1.647, "bond_order": 0.77, "charge": -0.91, "hydrogen_bonds_accepted": 0, "angle_from_the_leaving_atom": 90}]}, {"point": "saddle 4", "what": "Between the two ends of its descents, Si3–N8 breaks.", "unstable_mode_per_cm": "118i", "that_mode_mostly_changes": ["Si3–N8"], "free_energy_at_25_C_kJ_per_mol": {"ωB97M-V": 24.5, "PBE0-D3(BJ)": 29.8, "r²SCAN-D4": 22.6, "LC-ωPBE-D3(BJ)": 27.6, "ωB97M-V in C-PCM": 28.8}, "energy_without_thermal_terms_by_ωB97M-V_kJ_per_mol": -35.9, "centre": "Si3", "centre's_charge": 1.88, "centre's_neighbours": [{"atoms": "Si3–N8", "group": "NH₂(Si), which leaves", "length_ang": 2.468, "bond_order": 0.19, "charge": -0.97, "hydrogen_bonds_accepted": 0}, {"atoms": "Si3–O2", "group": "O(Si)", "length_ang": 1.639, "bond_order": 0.7, "charge": -1.01, "hydrogen_bonds_accepted": 0, "angle_from_the_leaving_atom": 78}, {"atoms": "Si3–O4", "group": "O(Si)", "length_ang": 1.659, "bond_order": 0.66, "charge": -1.0, "hydrogen_bonds_accepted": 1, "angle_from_the_leaving_atom": 79}, {"atoms": "Si3–O6", "group": "O(Si)", "length_ang": 1.675, "bond_order": 0.63, "charge": -1.02, "hydrogen_bonds_accepted": 0, "angle_from_the_leaving_atom": 176}, {"atoms": "Si3–O12", "group": "OH", "length_ang": 1.623, "bond_order": 0.81, "charge": -0.91, "hydrogen_bonds_accepted": 0, "angle_from_the_leaving_atom": 85}]}, {"point": "the products' complex", "molecules": "Si₄H₁₀O₄ + SiH₅N + 3 H₂O", "free_energy_at_25_C_kJ_per_mol": {"ωB97M-V": -4.5, "PBE0-D3(BJ)": -6.2, "r²SCAN-D4": -9.9, "LC-ωPBE-D3(BJ)": -3.4, "ωB97M-V in C-PCM": -2.8}, "energy_without_thermal_terms_by_ωB97M-V_kJ_per_mol": -60.0, "centre": "Si3", "centre's_charge": 1.93, "centre's_neighbours": [{"atoms": "Si3–N8", "group": "NH₂(Si), which leaves", "length_ang": 3.773, "bond_order": 0, "charge": -1.01, "hydrogen_bonds_accepted": 1}, {"atoms": "Si3–O2", "group": "O(Si)", "length_ang": 1.617, "bond_order": 0.74, "charge": -1.01, "hydrogen_bonds_accepted": 0}, {"atoms": "Si3–O4", "group": "O(Si)", "length_ang": 1.623, "bond_order": 0.72, "charge": -1.01, "hydrogen_bonds_accepted": 0}, {"atoms": "Si3–O6", "group": "O(Si)", "length_ang": 1.639, "bond_order": 0.7, "charge": -1.01, "hydrogen_bonds_accepted": 1}, {"atoms": "Si3–O11", "group": "OH", "length_ang": 1.618, "bond_order": 0.8, "charge": -0.92, "hydrogen_bonds_accepted": 1}]}], "barrier": {"at_25_C_kJ_per_mol": {"ωB97M-V": 81.1, "PBE0-D3(BJ)": 77.5, "r²SCAN-D4": 70.0, "LC-ωPBE-D3(BJ)": 77.6, "ωB97M-V in C-PCM": 91.2}, "range_over_the_methods_kJ_per_mol": 21.2, "that_range_as_percent_of_ωB97M-V's_barrier": 26, "by_ωB97M-V_it_runs": "from the separate reactants to saddle 2", "its_parts_by_ωB97M-V_kJ_per_mol": {"energy_in_a_vacuum": 31.7, "the_continuum": -11.5, "zero_point_energy": 4.8, "thermal_enthalpy": -6.5, "minus_T_times_entropy": 62.6}, "the_same_rise_by_the_structures'_B3LYP-D4_kJ_per_mol": 89.9}, "rates": [{"celsius": 25, "barrier_by_ωB97M-V_kJ_per_mol": 81.1, "log10_of_the_rate_per_second_in_pure_water": {"ωB97M-V": -1.4, "PBE0-D3(BJ)": -0.8, "r²SCAN-D4": 0.5, "LC-ωPBE-D3(BJ)": -0.8, "ωB97M-V in C-PCM": -3.2}}, {"celsius": 80, "barrier_by_ωB97M-V_kJ_per_mol": 92.5, "log10_of_the_rate_per_second_in_pure_water": {"ωB97M-V": -0.8, "PBE0-D3(BJ)": -0.3, "r²SCAN-D4": 0.9, "LC-ωPBE-D3(BJ)": -0.3, "ωB97M-V in C-PCM": -2.3}}, {"celsius": 160, "barrier_by_ωB97M-V_kJ_per_mol": 109.4, "log10_of_the_rate_per_second_in_pure_water": {"ωB97M-V": -0.2, "PBE0-D3(BJ)": 0.3, "r²SCAN-D4": 1.2, "LC-ωPBE-D3(BJ)": 0.1, "ωB97M-V in C-PCM": -1.5}}], "another_path": {"mechanism": "associative: the centre takes a new group, and the bond breaks afterwards", "points": ["the reactants' complex", {"point": "saddle 5", "what": "Between the two ends of its descents, Si3–O10 forms, H30 moves from O10 to O11 and H33 moves from O11 to O13.", "unstable_mode_per_cm": "691i", "that_mode_mostly_changes": ["O13–H33", "O11–H33"], "free_energy_at_25_C_kJ_per_mol": {"ωB97M-V": 88.2, "PBE0-D3(BJ)": 80.9, "r²SCAN-D4": 72.5, "LC-ωPBE-D3(BJ)": 83.4, "ωB97M-V in C-PCM": 99.4}, "energy_without_thermal_terms_by_ωB97M-V_kJ_per_mol": 19.6, "centre": "Si3", "centre's_charge": 1.81, "centre's_neighbours": [{"atoms": "Si3–N8", "group": "NH(Si), which leaves", "length_ang": 1.76, "bond_order": 0.71, "charge": -1.15, "hydrogen_bonds_accepted": 1}, {"atoms": "Si3–O2", "group": "O(Si)", "length_ang": 1.767, "bond_order": 0.52, "charge": -1.01, "hydrogen_bonds_accepted": 0, "angle_from_the_leaving_atom": 89}, {"atoms": "Si3–O4", "group": "O(Si)", "length_ang": 1.703, "bond_order": 0.62, "charge": -0.99, "hydrogen_bonds_accepted": 1, "angle_from_the_leaving_atom": 121}, {"atoms": "Si3–O6", "group": "O(Si)", "length_ang": 1.68, "bond_order": 0.67, "charge": -1.01, "hydrogen_bonds_accepted": 0, "angle_from_the_leaving_atom": 121}, {"atoms": "Si3–O10", "group": "OH", "length_ang": 1.804, "bond_order": 0.51, "charge": -0.85, "hydrogen_bonds_accepted": 1, "angle_from_the_leaving_atom": 92}], "other_changing_bonds": [{"atoms": "O10–H30", "length_ang": 1.495, "bond_order": 0.21}, {"atoms": "O11–H30", "length_ang": 1.043, "bond_order": 0.63}, {"atoms": "O11–H33", "length_ang": 1.209, "bond_order": 0.42}, {"atoms": "O13–H33", "length_ang": 1.215, "bond_order": 0.42}]}, "intermediate 2", "saddle 3", "intermediate 3", "saddle 4", "the products' complex"], "barrier_at_25_C_kJ_per_mol": {"ωB97M-V": 88.2, "PBE0-D3(BJ)": 80.9, "r²SCAN-D4": 72.5, "LC-ωPBE-D3(BJ)": 83.4, "ωB97M-V in C-PCM": 99.4}}, "net_reaction": {"about": "That bond's reaction with the neutral reagent, between separate molecules in the continuum with no explicit water, each at 1 mol/L but for water, which is pure. Against eight measured equilibria, ωB97M-V's net reactions are 28 kJ/mol (109%) too favourable for the four in which HF replaces a borate's OH, and 6 (47%) off on average for the rest.", "smiles": "O + [SiH3]N[Si](O[SiH3])(O[SiH3])O[SiH3] >> N[SiH3] + O[Si](O[SiH3])(O[SiH3])O[SiH3]", "free_energy_at_25_C_kJ_per_mol": {"ωB97M-V": -34.3, "PBE0-D3(BJ)": -31.2, "r²SCAN-D4": -37.1, "LC-ωPBE-D3(BJ)": -28.9, "CCSD(T)": -34.4, "ωB97M-V in C-PCM": -38.7}, "energy_without_thermal_terms_by_ωB97M-V_kJ_per_mol": -17.4}, "other_saddles_or_held_points": {"about": "These are the structures' own B3LYP-D4 energies, with no thermal terms, above the reactants' complex. None is on the paths above.", "list": [{"between": ["intermediate 2", "an adduct"], "is_a_saddle": true, "energy_kJ_per_mol": 78.5, "changing_bonds_ang": ["O–H 1.15", "O–H 1.28"]}, {"between": ["the products' complex", "intermediate 1"], "is_a_saddle": true, "energy_kJ_per_mol": 79.5, "changing_bonds_ang": ["N–H 1.68", "O–H 1.57", "O–H 1.03", "O–H 1.18", "O–H 1.24"]}, {"between": ["the reactants' complex", "an adduct"], "is_a_saddle": true, "energy_kJ_per_mol": 81.6, "changing_bonds_ang": ["O–H 1.14", "O–H 1.64", "O–H 1.30"]}]}, "starts_in_the_search": 9981, "series": ["Si–NHSiH₃, with NH₂ or OSiH₃ on the centre, in which what changes is the number of OSiH₃ groups on the centre", "Si(OSiH₃)₃–NHSiH₃ with each etchant"], "structures_ang": {"the separate cluster": ["Si -1.515 -2.627 -0.269", "N -1.395 -1.097 0.542", "Si -0.470 0.241 0.056", "O 0.039 -0.096 -1.452", "Si 1.338 -0.160 -2.464", "O 0.831 0.514 1.007", "Si 1.923 -0.288 1.950", "O -1.337 1.615 0.076", "Si -1.200 3.212 0.478", "H -2.203 -3.566 0.648", "H -2.288 -2.540 -1.535", "H -0.168 -3.153 -0.604", "H -1.940 -1.002 1.400", "H 2.587 -0.250 -1.671", "H 1.365 1.059 -3.306", "H 1.194 -1.359 -3.321", "H 3.128 0.563 2.068", "H 1.342 -0.527 3.292", "H 2.277 -1.586 1.326", "H -1.020 3.349 1.943", "H -0.039 3.812 -0.222", "H -2.448 3.885 0.057"], "the reactants' complex": ["Si 2.134 1.372 -2.158", "O 1.214 0.714 -0.943", "Si -0.377 0.431 -0.661", "O -1.200 0.777 -2.018", "Si -2.313 0.356 -3.158", "O -0.492 -1.166 -0.318", "Si -0.034 -2.596 -1.027", "N -1.000 1.380 0.588", "Si -2.359 2.453 0.521", "O -0.636 -1.556 2.615", "O 1.857 -2.627 2.066", "O 0.615 0.882 3.077", "O 2.654 -0.034 1.498", "H 1.725 2.776 -2.394", "H 1.957 0.584 -3.399", "H 3.542 1.315 -1.710", "H -3.146 -0.761 -2.653", "H -1.606 -0.061 -4.390", "H -3.160 1.537 -3.434", "H -0.678 -2.697 -2.359", "H 1.437 -2.635 -1.187", "H -0.495 -3.691 -0.149", "H -0.509 1.342 1.489", "H -2.071 3.700 -0.234", "H -3.514 1.793 -0.138", "H -2.718 2.813 1.913", "H -0.278 -0.682 2.895", "H -0.850 -1.428 1.673", "H 0.952 -2.355 2.354", "H 2.278 -2.994 2.858", "H 0.898 1.239 3.931", "H 1.442 0.636 2.589", "H 2.280 0.173 0.621", "H 2.451 -0.989 1.643"], "saddle 1": ["Si 2.574 -0.995 -1.968", "O 1.019 -1.017 -1.455", "Si 0.186 -0.442 -0.101", "O 1.459 0.177 0.728", "Si 2.055 0.357 2.248", "O -0.406 -1.868 0.470", "Si -0.305 -3.426 -0.057", "N -0.849 0.624 -0.977", "Si -1.041 0.534 -2.708", "O -0.949 0.299 1.690", "O -1.007 3.024 1.877", "O -3.450 -0.837 1.593", "O 0.388 3.235 -0.491", "H 3.081 0.395 -2.100", "H 3.459 -1.737 -1.034", "H 2.621 -1.651 -3.297", "H 1.709 -0.810 3.094", "H 3.530 0.452 2.128", "H 1.546 1.597 2.878", "H -1.037 -4.261 0.924", "H 1.106 -3.877 -0.126", "H -0.933 -3.577 -1.392", "H -1.650 1.012 -0.480", "H -2.154 1.458 -3.048", "H -1.397 -0.820 -3.200", "H 0.178 0.990 -3.417", "H -1.021 1.282 1.791", "H 0.077 2.334 -0.738", "H -0.479 3.307 2.638", "H -1.871 -0.056 1.687", "H -4.051 -0.375 0.987", "H -3.292 -1.695 1.166", "H -0.447 3.221 1.087", "H 1.349 3.149 -0.397"], "intermediate 1": ["Si 2.530 -0.949 -1.811", "O 0.955 -0.995 -1.378", "Si 0.086 -0.404 -0.014", "O 1.414 0.221 0.751", "Si 2.114 0.331 2.230", "O -0.453 -1.889 0.494", "Si -0.262 -3.401 -0.132", "N -0.911 0.622 -0.995", "Si -1.016 0.460 -2.726", "O -0.947 0.253 1.587", "O -0.908 2.903 1.896", "O -3.434 -0.765 1.650", "O 0.284 3.252 -0.556", "H 3.019 0.445 -1.976", "H 3.397 -1.635 -0.818", "H 2.663 -1.650 -3.113", "H 1.847 -0.889 3.031", "H 3.576 0.471 2.026", "H 1.618 1.516 2.970", "H -0.976 -4.329 0.778", "H 1.167 -3.794 -0.189", "H -0.856 -3.509 -1.487", "H -1.736 1.032 -0.558", "H -2.126 1.355 -3.151", "H -1.340 -0.911 -3.191", "H 0.219 0.914 -3.409", "H -0.972 1.243 1.730", "H -0.013 2.344 -0.797", "H -0.312 3.123 2.628", "H -1.882 -0.085 1.631", "H -4.115 -0.143 1.350", "H -3.468 -1.493 1.008", "H -0.415 3.156 1.076", "H 1.252 3.200 -0.536"], "saddle 2": ["Si 2.959 -1.734 -0.447", "O 1.424 -1.190 -0.648", "Si 0.475 -0.137 0.417", "O -0.596 0.771 1.450", "Si -1.681 0.692 2.655", "O 1.649 -0.288 1.605", "Si 2.121 0.635 2.878", "N 0.442 1.143 -0.736", "Si -0.485 2.591 -0.592", "O -0.765 -1.414 0.377", "O 0.277 -1.475 -3.096", "O -2.917 -0.892 -0.602", "O -2.108 -0.188 -2.976", "H 3.326 -2.441 -1.703", "H 3.935 -0.633 -0.244", "H 3.087 -2.701 0.672", "H -1.597 1.925 3.479", "H -1.457 -0.484 3.538", "H -3.065 0.593 2.111", "H 1.151 0.564 3.999", "H 2.281 2.055 2.476", "H 3.426 0.110 3.345", "H 0.967 1.013 -1.597", "H -0.236 3.369 -1.840", "H -1.952 2.374 -0.505", "H -0.087 3.461 0.545", "H -1.809 -1.151 -0.040", "H -0.462 -2.209 -0.095", "H 0.729 -1.373 -2.219", "H 0.884 -1.075 -3.738", "H -2.679 -0.587 -1.540", "H -3.357 -0.143 -0.167", "H -2.653 -0.535 -3.699", "H -1.228 -0.645 -3.064"], "intermediate 2": ["Si 2.947 -1.641 -0.516", "O 1.364 -1.243 -0.669", "Si 0.417 -0.108 0.355", "O -0.538 0.999 1.327", "Si -1.809 1.018 2.338", "O 1.753 0.065 1.357", "Si 2.071 1.007 2.664", "N 0.193 0.978 -1.031", "Si -0.309 2.639 -0.813", "O -0.709 -1.345 0.663", "O 0.053 -2.199 -2.812", "O -3.108 -1.219 -0.649", "O -1.632 -0.309 -2.535", "H 3.265 -2.556 -1.646", "H 3.854 -0.469 -0.623", "H 3.250 -2.368 0.743", "H -1.888 2.361 2.972", "H -1.691 0.003 3.419", "H -3.093 0.773 1.625", "H 1.154 0.725 3.796", "H 2.008 2.452 2.338", "H 3.455 0.681 3.093", "H 0.899 0.856 -1.760", "H -0.084 3.299 -2.131", "H -1.756 2.745 -0.513", "H 0.466 3.403 0.192", "H -2.330 -1.273 -0.038", "H -0.420 -2.197 0.305", "H 0.583 -1.921 -2.012", "H -0.288 -3.083 -2.607", "H -2.336 -0.641 -1.864", "H -3.708 -0.570 -0.247", "H -1.045 -1.131 -2.755", "H -0.988 0.269 -1.967"], "saddle 3": ["Si 2.853 -1.601 -0.814", "O 1.275 -1.155 -0.843", "Si 0.385 -0.180 0.361", "O -0.523 0.805 1.487", "Si -1.713 0.731 2.592", "O 1.771 -0.096 1.298", "Si 2.161 0.656 2.706", "N 0.087 1.079 -0.896", "Si -0.334 2.725 -0.404", "O -0.735 -1.437 0.550", "O -0.162 -1.844 -3.050", "O -3.227 -1.013 -0.558", "O -1.739 0.138 -2.390", "H 3.097 -2.372 -2.064", "H 3.783 -0.442 -0.815", "H 3.189 -2.484 0.331", "H -1.620 1.932 3.464", "H -1.610 -0.477 3.452", "H -3.057 0.730 1.957", "H 1.288 0.224 3.826", "H 2.094 2.132 2.582", "H 3.558 0.267 3.022", "H 0.821 1.070 -1.611", "H -1.756 2.812 -0.011", "H 0.546 3.277 0.648", "H -0.151 3.552 -1.627", "H -3.620 -1.860 -0.822", "H -0.474 -2.233 0.064", "H 0.434 -1.644 -2.281", "H 0.386 -1.724 -3.841", "H -2.421 -0.289 -1.780", "H -2.415 -1.249 -0.046", "H -1.228 -0.631 -2.799", "H -0.943 0.602 -1.687"], "intermediate 3": ["Si -0.535 2.314 -2.842", "O 0.276 1.746 -1.546", "Si -0.062 0.740 -0.192", "O 0.959 -0.491 -0.709", "Si 2.194 -0.384 -1.813", "O 0.558 1.838 0.901", "Si 1.246 3.324 0.704", "N -0.322 -0.404 1.500", "Si 1.124 -0.477 2.565", "O -1.673 0.626 -0.511", "O 0.279 -3.195 -0.422", "O -3.359 -1.016 0.841", "O -2.131 -3.456 0.858", "H -1.639 3.228 -2.446", "H 0.422 3.074 -3.685", "H -1.113 1.217 -3.663", "H 1.689 -0.239 -3.198", "H 3.108 0.733 -1.485", "H 2.934 -1.665 -1.709", "H 0.309 4.285 0.075", "H 2.492 3.250 -0.096", "H 1.583 3.809 2.065", "H -0.643 -1.345 1.250", "H 0.996 0.588 3.579", "H 2.353 -0.327 1.767", "H 1.123 -1.804 3.226", "H -2.270 0.036 0.014", "H -1.247 -3.395 0.417", "H 0.521 -2.247 -0.508", "H 1.007 -3.591 0.081", "H -1.102 0.008 2.024", "H -4.187 -1.116 0.348", "H -1.941 -3.746 1.763", "H -2.950 -1.919 0.848"], "saddle 4": ["Si -1.240 -2.009 2.831", "O -0.780 -0.786 1.824", "Si -0.612 -0.628 0.202", "O 0.937 -0.772 -0.373", "Si 1.854 -2.131 -0.648", "O -1.204 -2.121 -0.277", "Si -2.270 -2.758 -1.342", "N 0.381 1.477 1.022", "Si 1.978 1.203 1.702", "O 0.621 3.677 -1.741", "O 1.636 1.195 -2.300", "O -1.620 0.348 -0.614", "O -1.847 3.018 -0.783", "H -2.641 -2.417 2.567", "H -0.348 -3.182 2.675", "H -1.134 -1.490 4.215", "H 3.248 -1.666 -0.821", "H 1.765 -3.047 0.512", "H 1.405 -2.826 -1.877", "H -2.165 -4.235 -1.263", "H -3.661 -2.355 -1.011", "H -1.966 -2.325 -2.730", "H -0.312 1.797 1.702", "H 2.958 1.255 0.595", "H 2.335 2.244 2.703", "H 2.028 -0.113 2.375", "H 1.227 4.105 -1.119", "H 1.026 2.793 -1.933", "H 1.366 0.547 -1.616", "H 1.233 0.869 -3.119", "H -1.626 1.338 -0.579", "H 0.399 2.167 0.269", "H -0.970 3.351 -1.105", "H -2.001 3.478 0.056"], "the products' complex": ["Si -2.036 -1.931 2.427", "O -0.917 -1.904 1.214", "Si -0.237 -1.104 -0.016", "O -0.688 0.455 0.006", "Si -1.594 1.641 -0.701", "O -0.751 -1.754 -1.431", "Si -1.793 -2.929 -1.972", "N 1.866 1.284 2.011", "Si 0.421 1.914 2.751", "O 0.532 -0.076 -3.455", "O 1.369 -1.223 0.134", "O 2.674 0.172 -1.682", "O 2.533 2.588 -0.377", "H -2.900 -0.732 2.339", "H -2.853 -3.157 2.273", "H -1.332 -1.957 3.729", "H -0.704 2.758 -1.084", "H -2.268 1.094 -1.903", "H -2.609 2.111 0.269", "H -3.121 -2.742 -1.343", "H -1.889 -2.775 -3.440", "H -1.259 -4.267 -1.628", "H 2.680 1.239 2.626", "H -0.517 0.855 3.206", "H -0.309 2.797 1.810", "H 0.848 2.723 3.919", "H 1.788 0.390 1.519", "H 0.740 -0.537 -4.282", "H 2.656 1.082 -1.295", "H 1.926 -0.731 -0.547", "H 2.336 2.214 0.526", "H 0.032 -0.726 -2.925", "H 2.000 0.172 -2.400", "H 3.376 3.056 -0.281"], "saddle 5": ["Si 2.100 -1.004 -1.621", "O 0.543 -1.131 -1.167", "Si -0.386 -0.664 0.262", "O 0.966 0.163 0.883", "Si 1.576 0.214 2.418", "O -0.612 -2.268 0.705", "Si -0.214 -3.676 -0.045", "N -1.530 0.147 -0.803", "Si -1.532 -0.093 -2.528", "O -1.290 -0.142 1.734", "O -1.723 2.334 2.035", "O 1.548 2.664 -0.215", "O -1.089 2.871 -0.232", "H 2.498 0.404 -1.892", "H 3.040 -1.556 -0.610", "H 2.278 -1.775 -2.880", "H 1.395 -1.086 3.108", "H 3.026 0.500 2.292", "H 0.954 1.294 3.222", "H -0.703 -4.771 0.832", "H 1.252 -3.838 -0.206", "H -0.868 -3.814 -1.369", "H -2.448 0.328 -0.395", "H -2.772 0.577 -3.019", "H -1.604 -1.504 -2.978", "H -0.390 0.575 -3.196", "H -2.047 -0.705 1.948", "H -1.245 1.949 -0.590", "H -1.095 2.681 2.691", "H -1.571 1.304 1.987", "H 1.968 2.639 -1.089", "H 1.457 1.722 0.052", "H -1.392 2.703 0.933", "H -0.089 2.958 -0.266"]}, "run_times": ["search by a learned potential (OrbMol-v2) plus a model of solvation (34 atoms): 655 s on 32 vCPUs (AMD EPYC).", "convergence of saddles, with the descents to their ends, by B3LYP-D4 in C-PCM water, in PySCF, 8 runs (34 atoms): 464 to 1,426 s each on 16 vCPUs (AMD EPYC, Intel Xeon).", "relaxation of the lowest candidates by B3LYP-D4 in C-PCM water, in PySCF, 5 runs (34 atoms): 550 to 948 s each on 16 vCPUs (AMD EPYC, Intel Xeon).", "vibrations by B3LYP-D4 in C-PCM water, in PySCF, 10 runs (34 atoms): 1,027 to 1,440 s each on 32 vCPUs (AMD EPYC, Intel Xeon).", "search by a learned potential (OrbMol-v2) plus a model of solvation, 3 runs (12 to 22 atoms): 213 to 442 s each on 16 vCPUs (AMD EPYC).", "relaxation of the lowest candidates by B3LYP-D4 in C-PCM water, in PySCF, 2 runs (18 to 22 atoms): 299 to 395 s each on 8 vCPUs (AMD EPYC).", "vibrations by B3LYP-D4 in C-PCM water, in PySCF, 2 runs (18 to 22 atoms): 315 to 541 s each on 16 vCPUs (AMD EPYC).", "relaxation of the lowest candidates by B3LYP-D4 in C-PCM water, in PySCF, 3 runs (3 to 12 atoms): 17 to 133 s each on 4 vCPUs (AMD EPYC).", "vibrations by B3LYP-D4 in C-PCM water, in PySCF, 3 runs (3 to 12 atoms): 7 to 235 s each on 4 vCPUs (AMD EPYC, Intel Xeon).", "search by a learned potential (OrbMol-v2) plus a model of solvation, 2 runs (3 to 7 atoms): 10 to 22 s each on 4 vCPUs (AMD EPYC).", "def2-TZVPD single points in PySCF, in four functionals in SMD water, and in ωB97M-V also in C-PCM and a vacuum, 10 runs (34 atoms): 882 to 1,446 s each on 8 vCPUs (AMD EPYC, Intel Xeon).", "def2-TZVPD single points in PySCF, in four functionals in SMD water, and in ωB97M-V also in C-PCM and a vacuum, 5 runs (3 to 22 atoms): 18 to 565 s each on 4 vCPUs (AMD EPYC, Intel Xeon)."]}